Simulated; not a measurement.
{"formula": "Sc2MgPd2", "space_group": "Immm", "property": "orbital make-up of the electronic states", "method": {"name": "r²SCAN, with Löwdin's projections of the states", "program": "our DFT code", "known_error": "In our tests on 61 crystals, our DFT code and VASP agreed within 0.05 eV on a centre and 1 point on a share nine times in ten, but another choice of orbitals often changes a share by 10 to 60% of itself, and typically moves a centre by 0.1 eV, or by 0.3 for an early metal's d and 0.7 for a metal's p."}, "notes": ["Our DFT code projects the states on free atoms' orbitals, made orthogonal by Löwdin's method, and our own script averages over energy, so counts and shares are approximate.", "A shell's centre is the mean energy of the middle 80% of its filled states, over all its element's atoms, and its marks are the means around their 10% and 90% points. Its count includes its share of the bonds, so a formally empty shell has one too.", "Energies are from the Fermi level, and states are counted down to −12 eV, or −17 for Sc 3d. A shell may have gaps between its marks, so its centre is a mean and needn't be a level. Weight in a distant band can pull a mark far out, and the centre too.", "Densities of states are of both spins, and are converged to about 5%, except beside narrow peaks and in dips. Those at the Fermi level are averaged over about 0.1 eV, so beside a steep edge they take in its tail.", "The rest of the states lies in shells that aren't named, such as most elements' outer s, or in no orbital, as between the atoms. Most metals' empty p shells aren't projected on, so their neighbours' counts and shares take in part of that weight.", "The d shell of Sc is wide enough to take in part of the neighbours' states, so its weight in the filled states and at the Fermi level can be too high."], "caution": "The crystal's structure or ground state is in some doubt; see the notes after the results.", "structure": {"cell": {"a": 4.372, "b": 5.659, "c": 7.692}, "sites": [["Sc", "4i", 0, 0, 0.2978], ["Mg", "2b", 0, 0.5, 0.5], ["Pd", "4g", 0, 0.2678, 0]], "relaxed_in": "r²SCAN", "starting_structure": "a calculated one from the Alexandria database"}, "values": {"filled_shells": {"Sc 3d": {"electrons_per_atom": 1.8, "centre_eV": -1.96, "lower_mark_eV": -4.4, "upper_mark_eV": -0.2}, "Pd 4d": {"electrons_per_atom": 9.4, "centre_eV": -3.73, "lower_mark_eV": -4.7, "upper_mark_eV": -2.7}}, "states_at_the_fermi_level_per_eV_per_atom": 0.74, "mean_states_per_eV_per_atom_in_ranges_from_the_fermi_level": {"−1.5 to 0 eV": 0.47, "−0.3 to 0 eV": 0.66, "0 to 0.3 eV": 0.68, "0 to 1.5 eV": 0.99}, "shares_at_the_fermi_level_percent": {"Sc 3d": 61, "Pd 4d": 6, "the rest": 33}, "states_at_the_fermi_level_per_eV_per_atom_of_its_element": {"Sc 3d": 1.13, "Pd 4d": 0.12}}, "ground_state": {"method": "r²SCAN", "program": "our DFT code", "energy_above_hull_meV_per_atom": 41, "magnetic_order": "none"}, "notes_on_the_results": {"notes": ["Within 1.5 eV of the Fermi level the density of states, per eV and atom and averaged over about 0.1 eV, is highest (1.39) at the upper end of that range. Within 1.5 eV of the Fermi level it is lowest (0.32) at −1.45 eV.", "The remaining notes are on the crystal's structure and ground state.", "The crystal lies 41 meV per atom above another structure of this formula, one from OQMD in space group P4/mbm."]}, "run_times": {"this_property": ["Our DFT code, r²SCAN single point with density of states (5 atoms, 10×10×10 k-mesh, 19×19×19 k-mesh for the density of states): 17 s on 16 vCPUs (AMD EPYC)."]}}